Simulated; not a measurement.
{"formula": "CsNa2BSe3", "space_group": "Pmmn", "property": "effective masses", "method": {"name": "r²SCAN+rVV10 without spin–orbit coupling or phonons, as the bare bands' conductivity masses, averaged over each edge's carriers at 300 K", "program": "The DFT code and BoltzTraP2 26.3.1", "known_error": "In our tests against HSE06 with spin–orbit coupling, r²SCAN's mean masses were 8% off for the electrons of 12 semiconductors and 13% off for the holes of nine, which were mostly too light."}, "notes": ["A carrier's mass is the harmonic mean over directions.", "The distance to the next band is the least at one k-point, among the states within 0.1 eV of the edge.", "Coordinates of k are in the reciprocal axes of the conventional cell.", "The remaining notes are on the crystal's structure and ground state.", "The gap in r²SCAN+rVV10 is typically 20 to 30% too narrow, by our tests."], "structure": {"origin_choice": 2, "cell": {"a": 7.325, "b": 7.61, "c": 7.05}, "sites": [["Cs", "2a", 0.25, 0.25, 0.1046], ["Na", "4e", 0.25, 0.5295, 0.6257], ["B", "2b", 0.25, 0.75, 0.2283], ["Se", "2b", 0.25, 0.75, 0.9529], ["Se", "4f", 0.52, 0.25, 0.6274]], "relaxed_in": "r²SCAN+rVV10", "starting_structure": "a calculated one, made by putting other elements into a structure from the Materials Project or the Crystallography Open Database and relaxing it with the learned potential PET-OMat"}, "values": {"electron_mass_mₑ": 1.6, "electron_masses_by_direction_mₑ": {"along a": 0.7, "along c": 4.0, "along b": 4.6}, "electron_density_of_states_mass_mₑ": 2.9, "effective_density_of_conduction_states_at_300_K_per_cm3": 1.2e+20, "conduction_bottom_at": "Γ", "distance_to_the_next_conduction_band_eV": 0.02, "hole_mass_mₑ": 1.1, "hole_masses_by_direction_mₑ": {"along a": 0.64, "along c": 0.88, "along b": 9.2}, "hole_density_of_states_mass_mₑ": 1.6, "effective_density_of_valence_states_at_300_K_per_cm3": 5.1e+19, "valence_top_at": "zone-boundary point k = (0, 0, 0.5)", "distance_to_the_next_valence_band_eV": 0.0}, "ground_state": {"method": "r²SCAN+rVV10", "program": "dft", "energy_above_hull_meV_per_atom": 6, "magnetic_order": "none"}, "run_times": {"this_property": ["r²SCAN+rVV10 single point with band energies, 5 runs (14 atoms, 36 k-points): from 7 s (bands at 35 k-points) to 22 s (bands at 320 k-points) on 16 vCPUs (AMD EPYC), summing to 69 s.", "r²SCAN+rVV10 single point with band energies, 2 runs (14 atoms, 36 k-points): 12 s (bands at 4 k-points) and 14 s (bands at 1 k-point) on 4 vCPUs (Intel Xeon).", "BoltzTraP2, band interpolation and Boltzmann transport (14 atoms, 4 bands, 424 irreducible k-points): 9 s on 4 vCPUs (AMD EPYC).", "Together these used 21 vCPU-minutes."]}}